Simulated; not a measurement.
{"formula": "RbAgHgBr5", "space_group": "C2/c", "property": "plasma frequency and Fermi velocity", "method": {"name": "r²SCAN+rVV10", "program": "The DFT code and BoltzTraP2 26.3.1", "known_error": "In our tests on 28 metals, its plasma frequencies missed the measured ones by 13% in the median and were mostly too high, most of all in the magnets Fe and FeSn, at 1.7 and 2.6 times the measured."}, "notes": ["BoltzTraP2 interpolated the bands from 336 irreducible k-points. The sums over the Fermi surface are at 300 K, without spin–orbit coupling. The plasma frequency is Drude's, unscreened. All electrons are taken to have one mean free path λ, which isn't calculated. Correlations that make electrons heavier are left out.", "The remaining notes are on the crystal's structure and ground state.", "By the formula's charges, there are holes on its Ag, its Hg or its anions, which r²SCAN+rVV10 may spread too far. So the real crystal may have moments or a gap, as most other salts with such holes do in our calculations."], "caution": "Some of these results are doubtful; see the notes after them.", "structure": {"cell": {"a": 8.465, "b": 13.464, "c": 9.83, "beta": 109.57}, "sites": [["Rb", "4e", 0, 0.3296, 0.25], ["Ag", "4a", 0, 0, 0], ["Hg", "4e", 0, 0.6645, 0.25], ["Br", "4e", 0, 0.0659, 0.25], ["Br", "8f", 0.0844, 0.2155, 0.5794], ["Br", "8f", 0.1822, 0.4629, 0.9519]], "relaxed_in": "r²SCAN+rVV10", "starting_structure": "a calculated one from the Alexandria database"}, "values": {"plasma_frequency_eV": 1.31, "rms_fermi_velocity_1e5_m_per_s": 3.03, "resistivity_times_mean_free_path_1e-16_ohm_m2": 91.3, "lowest_plasma_frequency_eV": 0.49, "highest_plasma_frequency_eV": 1.83, "resistivity_times_mean_free_path_along_best_axis_1e-16_ohm_m2": 49.9, "resistivity_times_mean_free_path_along_worst_axis_1e-16_ohm_m2": 483}, "ground_state": {"method": "r²SCAN+rVV10", "program": "dft", "energy_above_hull_meV_per_atom": 67, "magnetic_order": "none"}, "notes_on_the_results": {"notes": ["The plasma frequency is 1.83 eV at 7° from c, 1.25 at 7° from the normal to the bc plane and 0.49 along b, with a root mean square of 1.31. On their own k-mesh, these sums have 0.24 states per eV and atom at the Fermi level.", "The resistivity times λ is 49.9 × 10⁻¹⁶ Ω m² at 10° from c, 93.0 at 10° from the normal to the bc plane and 483 along b, with a harmonic mean of 91.3.", "In this method it has few carriers, whose number rests on a slight overlap of the bands, so these figures are only rough."]}, "run_times": {"this_property": ["r²SCAN+rVV10 single point with band energies, 5 runs (16 atoms, 100 k-points): from 20 s to 60 s (both of those: bands at 320 k-points) on 16 vCPUs, summing to 2.5 min.", "BoltzTraP2, band interpolation and Boltzmann transport, 3 runs (16 atoms, 4 bands): from 2 s (55 irreducible k-points) to 2 s (336 irreducible k-points) on 4 vCPUs (Intel Xeon), summing to 6 s.", "Together these used 40 vCPU-minutes."]}}